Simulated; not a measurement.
{"formula": "Ag3Sb3O6(PO4)2", "space_group": "P2_1/c", "property": "spin–orbit splittings at the band edges", "method": {"name": "r²SCAN with spin–orbit coupling", "program": "dft", "known_error": "In our tests on 11 semiconductors with no atom heavier than tellurium, r²SCAN's split-off energies were typically 5% under the measured ones (in Carrier and Wei, arXiv:cond-mat/0403409), while its gaps are usually too narrow, and its spin splittings have had only one test against measurement (Sakano et al., arXiv:1205.3005)."}, "notes": ["The bands, and so the gap, were made self-consistent with spin–orbit coupling, with no atom moved.", "The crystal has an inversion, which with time reversal keeps every level twofold, so no band's spins are split.", "Coordinates of k are in the reciprocal axes of the conventional cell.", "The remaining notes are on the crystal's structure and ground state.", "r²SCAN puts Cu's and Ag's filled d levels too high, so such a compound's gap is typically 0.8 to 1.5 eV too narrow, and can close."], "structure": {"cell": {"a": 6.328, "b": 7.31, "c": 12.485, "beta": 108.57}, "sites": [["Ag", "2a", 0, 0, 0], ["Ag", "4e", 0.4526, 0.2016, 0.0584], ["Sb", "2c", 0, 0, 0.5], ["Sb", "4e", 0.0248, 0.2361, 0.2531], ["P", "4e", 0.418, 0.7249, 0.1668], ["O", "4e", 0.0371, 0.705, 0.9063], ["O", "4e", 0.072, 0.0104, 0.8021], ["O", "4e", 0.1182, 0.1759, 0.416], ["O", "4e", 0.2995, 0.7305, 0.7558], ["O", "4e", 0.3163, 0.5436, 0.1048], ["O", "4e", 0.3403, 0.1821, 0.26], ["O", "4e", 0.3986, 0.6201, 0.5854]], "relaxed_in": "r²SCAN", "starting_structure": "a guess, made by putting other elements into another crystal's structure, and relaxing or resizing it with learned potentials"}, "values": {"r²SCAN_gap_without_the_coupling_eV": 1.19, "r²SCAN_gap_with_the_coupling_eV": 1.15, "valence_top_at": "near k = (0.5, 0.33, 0)", "conduction_bottom_at": "Γ", "valence_spin_splitting_meV": 0, "valence_spin_splitting_coefficient_α_eV_Å": 0, "conduction_spin_splitting_meV": 0, "conduction_spin_splitting_coefficient_α_eV_Å": 0}, "ground_state": {"method": "r²SCAN", "program": "dft", "energy_above_hull_meV_per_atom": 0, "magnetic_order": "none"}, "notes_on_the_results": {"notes": ["Without the coupling, neither edge is a threefold level that lies clear of the other bands, so no split-off energy is given."]}, "run_times": {"this_property": ["r²SCAN+SOC single point with band energies (44 atoms, 24 k-points, with a search for the band edges over many further k-points): 52 s on 16 vCPUs (AMD EPYC)."]}}